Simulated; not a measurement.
{"formula": "Ti2Sb", "space_group": "P4/nmm", "property": "a calculation that gave no result", "of": {"calculation": "the spins' linear response", "settings": {"transition": "Néel", "functional": "r2SCAN"}}, "method": {"name": "the spins' linear response, for the crystal as relaxed in r²SCAN", "program": "dft"}, "caution": "The crystal's structure or ground state is in some doubt; see the notes after the results.", "structure": {"origin_choice": 2, "cell": {"a": 3.956, "c": 7.328}, "sites": [["Ti", "2a", 0.75, 0.25, 0], ["Ti", "2c", 0.25, 0.25, 0.3413], ["Sb", "2c", 0.25, 0.25, 0.7231]], "relaxed_in": "r²SCAN", "starting_structure": "a calculated one from the Alexandria database"}, "ground_state": {"method": "r²SCAN", "program": "dft", "energy_above_hull_meV_per_atom": 17, "magnetic_order": "antiferromagnetic"}, "notes_on_the_results": {"notes": ["The calculation in r²SCAN gave no ordering temperature. The response couldn't be completed, as happens where a moment dies on the finer mesh or the state is unstable, so there are no values.", "The remaining notes are on the crystal's structure and ground state.", "The crystal's relaxation began in space group C2/m with 6 atoms in the primitive cell, and ended within 0.03 Å of the higher symmetry of space group P4/nmm.", "The crystal lies 17 meV per atom above another structure of this formula, one from our own calculations in space group Cmce.", "Only some starts reach its moments, and DFT often gives such a metal moments that the real one lacks, so this one's may not be real."]}, "run_times": {"this_calculation": ["r²SCAN single point (12 atoms, 64 k-points, spin-polarised, light settings): 13 s on 4 vCPUs (Intel Xeon).", "r²SCAN single point with exchange couplings, stopped by an error (12 atoms, 392 k-points, spin-polarised): 12 min on 16 vCPUs (Intel Xeon).", "Together these used 3.3 vCPU-hours."]}}